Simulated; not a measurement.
{"material": "monolayer WSSe (Se side down) on V(110)", "family": "contacts to monolayer semiconductors", "design": {"channel": "Se-down-WSSe", "contact": "V", "face": null}, "system": "monolayer WSSe (Se side down) on V(110)", "channel": "WSSe (Se side down)", "contact": "V", "contact_structure": "bcc", "contact_face": "(110)", "method": "One unstrained sheet on a slab of the contact, relaxed in r²SCAN+rVV10 by our DFT code, with 0.1 eV of Gaussian smearing, from a structure that the learned potential PET-MAD had chosen and relaxed. The free sheet's HSE06 band edges, with spin–orbit shifts from r²SCAN in VASP, are placed by the electrostatic potential at the sheet's innermost atoms. The values are the cells' weighted mean.", "check_against_measurements": {"summary": "Against published spectra of 18 monolayers on clean conductors (such as those of Bruix et al.), hole barriers were 0.20 eV off (root mean square, and 0.64 at worst), and the change from one channel to another 0.13 eV off, while three monolayer transistors' electron barriers (Xing et al. and Liu et al.) were 0.16 to 0.63 eV under the calculated ones. The change from one contact to another is much less sure: in those spectra it was 0.23 eV off, no better than predicting no change (0.20), and in devices, mostly of thicker flakes that were calculated as one sheet, it was 0.34 eV off against 0.42, a gain that rests on one laboratory's series, with only 5 of 14 large calculated changes measured at half their size or more. One more measured contact gave no result, as its relaxation didn't settle. A later comparison, with one spectrum each of MoSSe, WSSe, PtTe₂, phosphorene, arsenene and PbI₂ (such as that of Sakano et al.), was worse: their hole barriers were 0.38 eV off (0.73 for phosphorene), and a change of channel 0.41 eV, against 0.73 for predicting none. Beyond those, only the dichalcogenides of Mo and W, PtSe₂, InSe and GaSe were compared. The other properties, the metallic compounds and most of the other contacts weren't.", "properties": {"electron barrier": {"bar": "missed, with an error of 0.23 eV in a change of contact in spectra, against 0.20 for predicting no change, though it met the bar in devices and, over all the spectra, for a change of channel", "least_change_taken_as_resolved": "0.45 eV"}, "hole barrier": {"bar": "missed, with an error of 0.23 eV in a change of contact in spectra, against 0.20 for predicting no change, though it met the bar in devices and, over all the spectra, for a change of channel", "least_change_taken_as_resolved": "0.45 eV"}}, "failed": {"a barrier's change between two contacts, against spectra": "an error in a change of 0.23 eV, against a bar of 0.40 and 0.20 for predicting no change, though it beat that against devices"}}, "limits": "This is an ideal, clean and static contact to an undoped sheet, unlike a metal that is evaporated straight onto one. The free sheet's edges are moved rigidly, which leaves out the contact's screening of the gap and the mixing of their states. Barriers read from transistors can be far lower. Only pure Fe, Co and Ni have spin, and no charge density wave is looked for, though a contact's free top layer can relax into one. The sheet can shift one thin slab's work function by up to about 0.3 eV.", "notes": ["its edges are moved with the potential at its middle, so once carriers enter a band that lies on one side, the barriers can be off by about 0.3 eV"], "caution": "Some of these results are doubtful; see the notes after them.", "definitions": "The electron barrier is the sheet's conduction edge less the Fermi level, and the hole barrier the Fermi level less its valence edge. The spacing is between the two facing planes of atoms. The work of separation parts the two without letting either relax.", "free_sheet": {"structure": "Janus 2H", "lattice_A": [3.233, 3.233], "ionisation_energy_eV": 5.216, "electron_affinity_eV": 3.286}, "values": {"electron_barrier_eV": 0.98, "hole_barrier_eV": 0.95, "work_function_of_slab_underside_eV": 4.969, "vacuum_level_change_on_adding_sheet_eV": -0.04, "rigid_work_of_separation_J_per_m2": 1.485, "spacing_between_outer_planes_A": 2.332}, "cells": [{"contact_thickness": "5 planes", "contact_strains": [0.0298, -0.0343], "area_A2": 99.57, "weight": 0.5, "values": {"electron_barrier_eV": 0.982, "hole_barrier_eV": 0.948, "work_function_of_slab_underside_eV": 4.969, "vacuum_level_change_on_adding_sheet_eV": -0.038, "rigid_work_of_separation_J_per_m2": 1.484, "spacing_between_outer_planes_A": 2.333}, "largest_force_eV_per_A": 0.026, "structure_from_learned_potential": {"cell_A": [[-1.616, 8.4, 0.0], [-11.315, -2.8, 0.0], [0.0, 0.0, 28.053]], "symbols": ["W", "S", "Se", "W", "S", "Se", "W", "S", "Se", "W", "S", "Se", "W", "S", "Se", "W", "S", "Se", "W", "S", "Se", "W", "S", "Se", "W", "S", "Se", "W", "S", "Se", "W", "S", "Se", "V", "V", "V", "V", "V", "V", "V", "V", "V", "V", "V", "V", "V", "V", "V", "V", "V", "V", "V", "V", "V", "V", "V", "V", "V", "V", "V", "V", "V", "V", "V", "V", "V", "V", "V", "V", "V", "V", "V", "V", "V", "V", "V", "V", "V", "V", "V", "V", "V", "V", "V", "V", "V", "V", "V", "V", "V", "V", "V", "V", "V", "V", "V", "V", "V", "V", "V", "V", "V", "V", "V", "V", "V", "V", "V", "V", "V", "V", "V", "V"], "positions_A": [[-17.403, 6.033, 19.478], [-17.422, 7.902, 20.986], [-17.404, 7.9, 17.687], [-19.024, 8.796, 19.436], [-19.04, 10.641, 21.004], [-18.977, 10.703, 17.778], [-14.177, 6.015, 19.532], [-14.156, 7.922, 20.996], [-14.209, 7.857, 17.763], [-15.793, 8.835, 19.481], [-15.754, 10.689, 21.027], [-15.802, 10.73, 17.771], [-17.395, 11.621, 19.541], [-17.431, 13.504, 21.053], [-17.382, 13.474, 17.831], [-10.926, 6.004, 19.44], [-10.923, 7.888, 20.927], [-10.945, 7.843, 17.647], [-12.552, 8.814, 19.423], [-12.52, 10.669, 20.943], [-12.606, 10.684, 17.626], [-14.162, 11.63, 19.486], [-14.131, 13.496, 21.014], [-14.198, 13.49, 17.774], [-7.692, 6.007, 19.465], [-7.731, 7.885, 20.963], [-7.637, 7.856, 17.7], [-9.315, 8.795, 19.384], [-9.339, 10.648, 20.907], [-9.339, 10.678, 17.557], [-10.942, 11.584, 19.394], [-10.928, 13.433, 20.944], [-10.902, 13.481, 17.69], [-0.003, -0.069, 15.342], [-0.8, 4.201, 15.362], [-1.742, 1.781, 15.351], [-2.813, -0.684, 15.364], [-2.689, 5.886, 15.35], [-3.635, 3.495, 15.398], [-4.616, 1.094, 15.363], [-5.656, -1.336, 15.32], [-5.511, 5.242, 15.345], [-6.448, 2.806, 15.387], [-7.48, 0.38, 15.494], [-8.502, -2.121, 15.356], [-8.309, 4.563, 15.335], [-9.3, 2.114, 15.37], [-10.286, -0.366, 15.304], [-11.142, 3.814, 15.332], [-9.901, -2.45, 13.301], [-10.709, 1.75, 13.301], [-0.404, 2.1, 13.301], [-1.414, -0.35, 13.301], [-1.212, 6.3, 13.301], [-2.223, 3.85, 13.301], [-3.233, 1.4, 13.301], [-4.243, -1.05, 13.301], [-4.041, 5.6, 13.301], [-5.052, 3.15, 13.301], [-6.062, 0.7, 13.301], [-7.072, -1.75, 13.301], [-6.87, 4.9, 13.301], [-7.88, 2.45, 13.301], [-8.891, 0.0, 13.301], [-9.699, 4.2, 13.301], [-8.487, -2.1, 11.16], [-9.295, 2.1, 11.16], [-10.305, -0.35, 11.16], [0.0, 0.0, 11.16], [-11.113, 3.85, 11.16], [-0.808, 4.2, 11.16], [-1.819, 1.75, 11.16], [-2.829, -0.7, 11.16], [-2.627, 5.95, 11.16], [-3.637, 3.5, 11.16], [-4.647, 1.05, 11.16], [-5.658, -1.4, 11.16], [-5.456, 5.25, 11.16], [-6.466, 2.8, 11.16], [-7.476, 0.35, 11.16], [-8.284, 4.55, 11.16], [-7.072, -1.75, 8.99], [-7.88, 2.45, 8.99], [-8.891, 0.0, 8.99], [-9.901, -2.45, 8.99], [-9.699, 4.2, 8.99], [-10.709, 1.75, 8.99], [-0.404, 2.1, 8.99], [-1.414, -0.35, 8.99], [-1.212, 6.3, 8.99], [-2.223, 3.85, 8.99], [-3.233, 1.4, 8.99], [-4.243, -1.05, 8.99], [-4.041, 5.6, 8.99], [-5.052, 3.15, 8.99], [-6.062, 0.7, 8.99], [-6.87, 4.9, 8.99], [-5.658, -1.4, 7.0], [-6.466, 2.8, 7.0], [-7.476, 0.35, 7.0], [-8.487, -2.1, 7.0], [-8.284, 4.55, 7.0], [-9.295, 2.1, 7.0], [-10.305, -0.35, 7.0], [0.0, 0.0, 7.0], [-11.113, 3.85, 7.0], [-0.808, 4.2, 7.0], [-1.819, 1.75, 7.0], [-2.829, -0.7, 7.0], [-2.627, 5.95, 7.0], [-3.637, 3.5, 7.0], [-4.647, 1.05, 7.0], [-5.456, 5.25, 7.0]]}, "structure_after_dft": {"cell_A": [[-1.616, 8.4, 0.0], [-11.315, -2.8, 0.0], [0.0, 0.0, 28.053]], "symbols": ["W", "S", "Se", "W", "S", "Se", "W", "S", "Se", "W", "S", "Se", "W", "S", "Se", "W", "S", "Se", "W", "S", "Se", "W", "S", "Se", "W", "S", "Se", "W", "S", "Se", "W", "S", "Se", "V", "V", "V", "V", "V", "V", "V", "V", "V", "V", "V", "V", "V", "V", "V", "V", "V", "V", "V", "V", "V", "V", "V", "V", "V", "V", "V", "V", "V", "V", "V", "V", "V", "V", "V", "V", "V", "V", "V", "V", "V", "V", "V", "V", "V", "V", "V", "V", "V", "V", "V", "V", "V", "V", "V", "V", "V", "V", "V", "V", "V", "V", "V", "V", "V", "V", "V", "V", "V", "V", "V", "V", "V", "V", "V", "V", "V", "V", "V", "V"], "positions_A": [[-17.381, 6.044, 19.427], [-17.406, 7.914, 20.932], [-17.397, 7.906, 17.649], [-19.012, 8.826, 19.392], [-19.012, 10.664, 20.96], [-18.966, 10.716, 17.704], [-14.148, 6.017, 19.459], [-14.14, 7.925, 20.93], [-14.184, 7.888, 17.678], [-15.774, 8.842, 19.419], [-15.752, 10.691, 20.969], [-15.782, 10.722, 17.695], [-17.386, 11.64, 19.478], [-17.4, 13.52, 20.988], [-17.367, 13.487, 17.737], [-10.926, 5.994, 19.416], [-10.925, 7.888, 20.897], [-10.939, 7.822, 17.604], [-12.52, 8.825, 19.37], [-12.509, 10.673, 20.909], [-12.57, 10.71, 17.557], [-14.144, 11.629, 19.443], [-14.14, 13.488, 20.972], [-14.168, 13.466, 17.7], [-7.676, 6.024, 19.433], [-7.712, 7.906, 20.923], [-7.646, 7.869, 17.67], [-9.319, 8.793, 19.352], [-9.323, 10.662, 20.865], [-9.337, 10.683, 17.519], [-10.93, 11.613, 19.368], [-10.912, 13.452, 20.925], [-10.889, 13.503, 17.664], [0.064, -0.067, 15.264], [-0.782, 4.148, 15.34], [-1.71, 1.745, 15.295], [-2.85, -0.677, 15.247], [-2.678, 5.89, 15.285], [-3.647, 3.507, 15.336], [-4.59, 1.123, 15.359], [-5.688, -1.327, 15.301], [-5.572, 5.279, 15.26], [-6.483, 2.828, 15.35], [-7.454, 0.397, 15.508], [-8.459, -2.139, 15.36], [-8.359, 4.56, 15.302], [-9.313, 2.11, 15.328], [-10.183, -0.375, 15.247], [-11.163, 3.792, 15.335], [-9.901, -2.45, 13.28], [-10.709, 1.75, 13.28], [-0.404, 2.1, 13.28], [-1.414, -0.35, 13.28], [-1.212, 6.3, 13.28], [-2.223, 3.85, 13.28], [-3.233, 1.4, 13.28], [-4.243, -1.05, 13.28], [-4.041, 5.6, 13.28], [-5.052, 3.15, 13.28], [-6.062, 0.7, 13.28], [-7.072, -1.75, 13.28], [-6.87, 4.9, 13.28], [-7.88, 2.45, 13.28], [-8.891, 0.0, 13.28], [-9.699, 4.2, 13.28], [-8.487, -2.1, 11.18], [-9.295, 2.1, 11.18], [-10.305, -0.35, 11.18], [0.0, 0.0, 11.18], [-11.113, 3.85, 11.18], [-0.808, 4.2, 11.18], [-1.819, 1.75, 11.18], [-2.829, -0.7, 11.18], [-2.627, 5.95, 11.18], [-3.637, 3.5, 11.18], [-4.647, 1.05, 11.18], [-5.658, -1.4, 11.18], [-5.456, 5.25, 11.18], [-6.466, 2.8, 11.18], [-7.476, 0.35, 11.18], [-8.284, 4.55, 11.18], [-7.072, -1.75, 9.065], [-7.88, 2.45, 9.065], [-8.891, 0.0, 9.065], [-9.901, -2.45, 9.065], [-9.699, 4.2, 9.065], [-10.709, 1.75, 9.065], [-0.404, 2.1, 9.065], [-1.414, -0.35, 9.065], [-1.212, 6.3, 9.065], [-2.223, 3.85, 9.065], [-3.233, 1.4, 9.065], [-4.243, -1.05, 9.065], [-4.041, 5.6, 9.065], [-5.052, 3.15, 9.065], [-6.062, 0.7, 9.065], [-6.87, 4.9, 9.065], [-5.658, -1.4, 7.082], [-6.466, 2.8, 7.082], [-7.476, 0.35, 7.082], [-8.487, -2.1, 7.082], [-8.284, 4.55, 7.082], [-9.295, 2.1, 7.082], [-10.305, -0.35, 7.082], [0.0, 0.0, 7.082], [-11.113, 3.85, 7.082], [-0.808, 4.2, 7.082], [-1.819, 1.75, 7.082], [-2.829, -0.7, 7.082], [-2.627, 5.95, 7.082], [-3.637, 3.5, 7.082], [-4.647, 1.05, 7.082], [-5.456, 5.25, 7.082]]}}, {"contact_thickness": "6 planes", "contact_strains": [0.0298, -0.0343], "area_A2": 99.57, "weight": 0.5, "values": {"electron_barrier_eV": 0.978, "hole_barrier_eV": 0.952, "work_function_of_slab_underside_eV": 4.969, "vacuum_level_change_on_adding_sheet_eV": -0.042, "rigid_work_of_separation_J_per_m2": 1.486, "spacing_between_outer_planes_A": 2.332}, "largest_force_eV_per_A": 0.037, "structure_from_learned_potential": {"cell_A": [[-1.616, 8.4, 0.0], [-11.315, -2.8, 0.0], [0.0, 0.0, 30.196]], "symbols": ["W", "S", "Se", "W", "S", "Se", "W", "S", "Se", "W", "S", "Se", "W", "S", "Se", "W", "S", "Se", "W", "S", "Se", "W", "S", "Se", "W", "S", "Se", "W", "S", "Se", "W", "S", "Se", "V", "V", "V", "V", "V", "V", "V", "V", "V", "V", "V", "V", "V", "V", "V", "V", "V", "V", "V", "V", "V", "V", "V", "V", "V", "V", "V", "V", "V", "V", "V", "V", "V", "V", "V", "V", "V", "V", "V", "V", "V", "V", "V", "V", "V", "V", "V", "V", "V", "V", "V", "V", "V", "V", "V", "V", "V", "V", "V", "V", "V", "V", "V", "V", "V", "V", "V", "V", "V", "V", "V", "V", "V", "V", "V", "V", "V", "V", "V", "V", "V", "V", "V", "V", "V", "V", "V", "V", "V", "V", "V", "V", "V", "V", "V", "V"], "positions_A": [[-22.226, 6.012, 21.686], [-22.26, 7.895, 23.196], [-22.215, 7.864, 19.974], [-23.851, 8.823, 21.623], [-23.868, 10.693, 23.132], [-23.852, 10.691, 19.835], [-18.992, 6.02, 21.625], [-18.961, 7.884, 23.152], [-19.029, 7.88, 19.912], [-20.624, 8.804, 21.672], [-20.601, 10.711, 23.137], [-20.658, 10.646, 19.904], [-22.241, 11.625, 21.624], [-22.2, 13.48, 23.17], [-22.251, 13.519, 19.912], [-15.773, 5.973, 21.536], [-15.761, 7.822, 23.086], [-15.729, 7.87, 19.832], [-17.373, 8.794, 21.579], [-17.37, 10.675, 23.067], [-17.391, 10.632, 19.781], [-18.998, 11.601, 21.562], [-18.969, 13.457, 23.082], [-19.053, 13.472, 19.764], [-12.539, 5.988, 21.583], [-12.555, 7.833, 23.15], [-12.492, 7.894, 19.925], [-14.139, 8.797, 21.61], [-14.18, 10.676, 23.106], [-14.084, 10.646, 19.844], [-15.763, 11.585, 21.527], [-15.788, 13.437, 23.051], [-15.785, 13.47, 19.702], [0.016, 0.005, 17.525], [-0.805, 4.267, 17.463], [-1.843, 1.765, 17.476], [-2.833, -0.685, 17.516], [-2.63, 5.979, 17.642], [-3.652, 3.482, 17.501], [-4.675, 1.015, 17.474], [-5.651, -1.399, 17.504], [-5.438, 5.235, 17.446], [-6.468, 2.729, 17.483], [-7.537, 0.284, 17.493], [-8.485, -2.106, 17.54], [-8.207, 4.58, 17.494], [-9.278, 2.114, 17.507], [-10.361, -0.359, 17.491], [-11.081, 3.896, 17.506], [-9.901, -2.45, 15.44], [-10.709, 1.75, 15.44], [-0.404, 2.1, 15.44], [-1.414, -0.35, 15.44], [-1.212, 6.3, 15.44], [-2.223, 3.85, 15.44], [-3.233, 1.4, 15.44], [-4.243, -1.05, 15.44], [-4.041, 5.6, 15.44], [-5.052, 3.15, 15.44], [-6.062, 0.7, 15.44], [-7.072, -1.75, 15.44], [-6.87, 4.9, 15.44], [-7.88, 2.45, 15.44], [-8.891, 0.0, 15.44], [-9.699, 4.2, 15.44], [-8.487, -2.1, 13.299], [-9.295, 2.1, 13.299], [-10.305, -0.35, 13.299], [0.0, 0.0, 13.299], [-11.113, 3.85, 13.299], [-0.808, 4.2, 13.299], [-1.819, 1.75, 13.299], [-2.829, -0.7, 13.299], [-2.627, 5.95, 13.299], [-3.637, 3.5, 13.299], [-4.647, 1.05, 13.299], [-5.658, -1.4, 13.299], [-5.456, 5.25, 13.299], [-6.466, 2.8, 13.299], [-7.476, 0.35, 13.299], [-8.284, 4.55, 13.299], [-7.072, -1.75, 11.157], [-7.88, 2.45, 11.157], [-8.891, 0.0, 11.157], [-9.901, -2.45, 11.157], [-9.699, 4.2, 11.157], [-10.709, 1.75, 11.157], [-0.404, 2.1, 11.157], [-1.414, -0.35, 11.157], [-1.212, 6.3, 11.157], [-2.223, 3.85, 11.157], [-3.233, 1.4, 11.157], [-4.243, -1.05, 11.157], [-4.041, 5.6, 11.157], [-5.052, 3.15, 11.157], [-6.062, 0.7, 11.157], [-6.87, 4.9, 11.157], [-5.658, -1.4, 8.993], [-6.466, 2.8, 8.993], [-7.476, 0.35, 8.993], [-8.487, -2.1, 8.993], [-8.284, 4.55, 8.993], [-9.295, 2.1, 8.993], [-10.305, -0.35, 8.993], [0.0, 0.0, 8.993], [-11.113, 3.85, 8.993], [-0.808, 4.2, 8.993], [-1.819, 1.75, 8.993], [-2.829, -0.7, 8.993], [-2.627, 5.95, 8.993], [-3.637, 3.5, 8.993], [-4.647, 1.05, 8.993], [-5.456, 5.25, 8.993], [-4.243, -1.05, 7.0], [-5.052, 3.15, 7.0], [-6.062, 0.7, 7.0], [-7.072, -1.75, 7.0], [-6.87, 4.9, 7.0], [-7.88, 2.45, 7.0], [-8.891, 0.0, 7.0], [-9.901, -2.45, 7.0], [-9.699, 4.2, 7.0], [-10.709, 1.75, 7.0], [-0.404, 2.1, 7.0], [-1.414, -0.35, 7.0], [-1.212, 6.3, 7.0], [-2.223, 3.85, 7.0], [-3.233, 1.4, 7.0], [-4.041, 5.6, 7.0]]}, "structure_after_dft": {"cell_A": [[-1.616, 8.4, 0.0], [-11.315, -2.8, 0.0], [0.0, 0.0, 30.196]], "symbols": ["W", "S", "Se", "W", "S", "Se", "W", "S", "Se", "W", "S", "Se", "W", "S", "Se", "W", "S", "Se", "W", "S", "Se", "W", "S", "Se", "W", "S", "Se", "W", "S", "Se", "W", "S", "Se", "V", "V", "V", "V", "V", "V", "V", "V", "V", "V", "V", "V", "V", "V", "V", "V", "V", "V", "V", "V", "V", "V", "V", "V", "V", "V", "V", "V", "V", "V", "V", "V", "V", "V", "V", "V", "V", "V", "V", "V", "V", "V", "V", "V", "V", "V", "V", "V", "V", "V", "V", "V", "V", "V", "V", "V", "V", "V", "V", "V", "V", "V", "V", "V", "V", "V", "V", "V", "V", "V", "V", "V", "V", "V", "V", "V", "V", "V", "V", "V", "V", "V", "V", "V", "V", "V", "V", "V", "V", "V", "V", "V", "V", "V", "V", "V"], "positions_A": [[-22.221, 6.03, 21.613], [-22.233, 7.91, 23.122], [-22.2, 7.877, 19.869], [-23.829, 8.833, 21.561], [-23.854, 10.704, 23.066], [-23.848, 10.699, 19.784], [-18.976, 6.016, 21.574], [-18.971, 7.875, 23.103], [-18.999, 7.856, 19.832], [-20.598, 8.805, 21.591], [-20.59, 10.712, 23.062], [-20.634, 10.677, 19.809], [-22.223, 11.632, 21.553], [-22.201, 13.481, 23.101], [-22.235, 13.513, 19.826], [-15.767, 6.003, 21.503], [-15.745, 7.842, 23.06], [-15.719, 7.893, 19.799], [-17.373, 8.784, 21.549], [-17.375, 10.676, 23.031], [-17.388, 10.614, 19.736], [-18.97, 11.613, 21.504], [-18.961, 13.46, 23.043], [-19.02, 13.496, 19.687], [-12.53, 6.02, 21.528], [-12.53, 7.856, 23.098], [-12.485, 7.908, 19.838], [-14.125, 8.815, 21.569], [-14.16, 10.698, 23.058], [-14.096, 10.66, 19.805], [-15.768, 11.582, 21.488], [-15.774, 13.452, 23.0], [-15.786, 13.473, 19.663], [-0.022, 0.029, 17.483], [-0.836, 4.27, 17.436], [-1.891, 1.766, 17.431], [-2.843, -0.689, 17.466], [-2.604, 5.992, 17.641], [-3.609, 3.462, 17.494], [-4.696, 0.995, 17.463], [-5.632, -1.447, 17.477], [-5.332, 5.227, 17.38], [-6.402, 2.736, 17.4], [-7.533, 0.293, 17.422], [-8.498, -2.097, 17.48], [-8.169, 4.545, 17.427], [-9.309, 2.123, 17.377], [-10.418, -0.327, 17.392], [-11.056, 3.916, 17.498], [-9.901, -2.45, 15.409], [-10.709, 1.75, 15.409], [-0.404, 2.1, 15.409], [-1.414, -0.35, 15.409], [-1.212, 6.3, 15.409], [-2.223, 3.85, 15.409], [-3.233, 1.4, 15.409], [-4.243, -1.05, 15.409], [-4.041, 5.6, 15.409], [-5.052, 3.15, 15.409], [-6.062, 0.7, 15.409], [-7.072, -1.75, 15.409], [-6.87, 4.9, 15.409], [-7.88, 2.45, 15.409], [-8.891, 0.0, 15.409], [-9.699, 4.2, 15.409], [-8.487, -2.1, 13.3], [-9.295, 2.1, 13.3], [-10.305, -0.35, 13.3], [0.0, 0.0, 13.3], [-11.113, 3.85, 13.3], [-0.808, 4.2, 13.3], [-1.819, 1.75, 13.3], [-2.829, -0.7, 13.3], [-2.627, 5.95, 13.3], [-3.637, 3.5, 13.3], [-4.647, 1.05, 13.3], [-5.658, -1.4, 13.3], [-5.456, 5.25, 13.3], [-6.466, 2.8, 13.3], [-7.476, 0.35, 13.3], [-8.284, 4.55, 13.3], [-7.072, -1.75, 11.19], [-7.88, 2.45, 11.19], [-8.891, 0.0, 11.19], [-9.901, -2.45, 11.19], [-9.699, 4.2, 11.19], [-10.709, 1.75, 11.19], [-0.404, 2.1, 11.19], [-1.414, -0.35, 11.19], [-1.212, 6.3, 11.19], [-2.223, 3.85, 11.19], [-3.233, 1.4, 11.19], [-4.243, -1.05, 11.19], [-4.041, 5.6, 11.19], [-5.052, 3.15, 11.19], [-6.062, 0.7, 11.19], [-6.87, 4.9, 11.19], [-5.658, -1.4, 9.082], [-6.466, 2.8, 9.082], [-7.476, 0.35, 9.082], [-8.487, -2.1, 9.082], [-8.284, 4.55, 9.082], [-9.295, 2.1, 9.082], [-10.305, -0.35, 9.082], [0.0, 0.0, 9.082], [-11.113, 3.85, 9.082], [-0.808, 4.2, 9.082], [-1.819, 1.75, 9.082], [-2.829, -0.7, 9.082], [-2.627, 5.95, 9.082], [-3.637, 3.5, 9.082], [-4.647, 1.05, 9.082], [-5.456, 5.25, 9.082], [-4.243, -1.05, 7.092], [-5.052, 3.15, 7.092], [-6.062, 0.7, 7.092], [-7.072, -1.75, 7.092], [-6.87, 4.9, 7.092], [-7.88, 2.45, 7.092], [-8.891, 0.0, 7.092], [-9.901, -2.45, 7.092], [-9.699, 4.2, 7.092], [-10.709, 1.75, 7.092], [-0.404, 2.1, 7.092], [-1.414, -0.35, 7.092], [-1.212, 6.3, 7.092], [-2.223, 3.85, 7.092], [-3.233, 1.4, 7.092], [-4.041, 5.6, 7.092]]}}], "notes_on_the_results": {"notes": ["the sheet is polar, so its ionisation energy and affinity are those of the side that faces the contact; on the free sheet's far side the vacuum level differs from that side's by +0.71 eV, in r²SCAN", "the sheet is chemically bound, by over 1 J/m², so mixed states may lie in its gap, and the barriers only say where the free sheet's edges would lie"]}, "run_times": ["starting structure from the learned potential PET-MAD, 2 runs (113 to 129 atoms): 78 to 113 s each on 16 vCPUs (AMD EPYC, Intel Xeon).", "r²SCAN+rVV10 relaxation in our DFT code, 2 runs (113 to 129 atoms): 261 to 407 s each on 60 vCPUs (AMD EPYC).", "r²SCAN+rVV10 single point in our DFT code, 2 runs (113 to 129 atoms): 179 to 284 s each on 60 vCPUs (AMD EPYC).", "r²SCAN+rVV10 single points on the whole and its two parts in our DFT code, 2 runs (113 to 129 atoms): 234 to 338 s each on 60 vCPUs (AMD EPYC, Intel Xeon)."]}